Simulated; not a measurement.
{"formula": "AgCd(SO4)2", "space_group": "C2/m", "property": "refractive index and optical absorption", "method": {"name": "r²SCAN by independent particles, moved to HSE06's gap, without excitons, local fields, phonons or spin–orbit coupling", "program": "dft", "known_error": "We have no test on magnets, and in our tests on 54 other crystals with direct gaps over 1.2 eV, it missed the refractive index measured below the gap by 3% on average."}, "notes": ["The onsets share the error of HSE06's gap. We have no test on such magnets, and in our tests on 44 magnetic insulators of 3d metals HSE06 missed the measured gap by 0.7 eV on average.", "The remaining notes are on the crystal's structure and ground state.", "r²SCAN can choose the wrong magnetic order, or give one to a crystal that really has none."], "caution": "Some of these results are doubtful; see the notes after them.", "structure": {"cell": {"a": 8.212, "b": 5.423, "c": 7.183, "beta": 94.28}, "sites": [["Ag", "2a", 0, 0, 0], ["Cd", "2c", 0, 0, 0.5], ["S", "4i", 0.3536, 0, 0.2522], ["O", "4i", 0.2541, 0, 0.0714], ["O", "4i", 0.2576, 0, 0.4153], ["O", "8j", 0.0403, 0.2764, 0.7429]], "relaxed_in": "r²SCAN", "starting_structure": "a calculated one, made by putting other elements into a structure from the Materials Project or the Crystallography Open Database and relaxing it with the learned potential PET-OMat"}, "values": {"refractive_index_at_long_wavelengths": 2.0, "electronic_permittivity": 4.0, "refractive_index_at_589_nm": 2.08, "refractive_index_at_589_nm_by_polarisation": {"at 17° from b": 1.25, "at 41° from c": 2.17, "at 46° from a": 2.79}, "birefringence_at_long_wavelengths": 0.347, "birefringence_at_589_nm": 1.548, "abbe_number": null, "onset_of_direct_absorption_at_1_per_μm_eV": 1.79, "onset_above_band_gap_eV": 0.28, "onset_of_direct_absorption_at_10_per_μm_eV": 1.89, "direct_absorption_at_589_nm_per_μm": 20, "efficiency_of_an_ideal_solar_cell_0.5_μm_thick_by_direct_absorption_percent": 21.9}, "ground_state": {"method": "r²SCAN", "program": "dft", "energy_above_hull_meV_per_atom": 12, "magnetic_order": "antiferromagnetic"}, "notes_on_the_results": {"notes": ["Every transition is moved up by 1.22 eV, which makes the least direct gap 1.79 eV, as in HSE06. The band gap in HSE06 is 1.50 eV, and without phonons nothing is absorbed between the two.", "The transition across r²SCAN's least direct gap is weak: its Kane energy 2|p|²/m is 0.05 eV, as a mean over polarisations. No transition at that point up to 3.0 eV higher has a mean Kane energy of 1 eV.", "The polarisations' onsets lie close together: their spread, from where one reaches 1 per μm to where all do, is 0.08 eV.", "Up to 9 eV, the mean ε₂, smoothed by 0.1 eV, has peaks of 4.1 at 2.0 eV, 3.2 at 2.9 eV, 1.0 at 4.2 eV and 0.54 at 5.4 eV.", "Light of 589 nm lies above the direct gap, so the index there is the real part of a complex one, which we haven't tested and which can change fast with the wavelength. The mean index doesn't rise from 656 nm to 486, where it is 2.76 and 1.79, so it has no Abbe number.", "The mean indices, the absorption, its onsets and the efficiency are from n and k averaged over the three principal polarisations, whose permittivities are the eigenvalues of the complex tensor. The electronic permittivity is the mean of those eigenvalues in the static limit, and so needn't be the mean index squared. At 589 nm the three polarisations have indices of 1.14, 2.22 and 2.88, and coefficients 4πk/λ of 15, 3.9 and 41 per μm. The principal polarisations aren't all linear here, so their indices differ from those of linear ones, which give the birefringence. Where the polarisations differ much, a real film or powder can be far from their mean, depending on its grains' size and orientation.", "Sunlight (AM1.5G) offers 28.9 mA/cm² above the band gap of 1.50 eV, of which a film 500 nm thick on a mirror, with no reflection at its front, absorbs 19.9 by direct transitions. With only the radiative loss of a perfect absorber with that gap, a film's efficiency would be 21.9%. That is as uncertain as the absorption near the edge.", "The shift exceeds the gap that it corrects, so the strength of the absorption near the edge is uncertain. Where that absorption is strong, the index is uncertain too, even at long wavelengths. In a magnet one shift for all transitions is crude, and those within an ion's own shell, which colour many such crystals, are missing. Local fields, which are strong in a molecule or a molecular ion, would lower the index most along its bonds, and can halve the birefringence.", "The remaining notes are on the crystal's structure and ground state.", "Without a U, the gap in r²SCAN of a compound with moments on an open d shell can be several times too narrow."]}, "run_times": {"this_property": ["HSE06 single point with band energies (24 atoms, 30 k-points, bands at 7 k-points, spin-polarised): 1.7 min on 16 vCPUs (Intel Xeon).", "r²SCAN single point with independent-particle optics (24 atoms, 294 k-points, 169 bands, k·p interpolation between the k-points, spin-polarised): 3.5 min on 16 vCPUs (Intel Xeon).", "r²SCAN single point with independent-particle optics (24 atoms, 294 k-points, 1 k-point for the optics, 31 empty bands, spin-polarised): 1.9 min on 16 vCPUs (Intel Xeon).", "Together these used 1.9 vCPU-hours."]}}